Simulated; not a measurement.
{"formula": "TiTaPt6", "space_group": "P4/mmm", "property": "plasma frequency and Fermi velocity", "method": {"name": "r²SCAN", "program": "The DFT code and BoltzTraP2 26.3.1", "known_error": "In our tests on 28 metals, its plasma frequencies missed the measured ones by 13% in the median and were mostly too high, most of all in the magnets Fe and FeSn, at 1.7 and 2.6 times the measured."}, "notes": ["BoltzTraP2 interpolated the bands from 220 irreducible k-points. The sums over the Fermi surface are at 300 K, without spin–orbit coupling. The plasma frequency is Drude's, unscreened. All electrons are taken to have one mean free path λ, which isn't calculated. Correlations that make electrons heavier are left out.", "These are the figures of the magnetic order that is given, and can change much with that order.", "The remaining notes are on the crystal's structure and ground state.", "r²SCAN can give a metal moments that are too large, or that the real one lacks, and can choose the wrong order."], "values": {"plasma_frequency_eV": 2.71, "rms_fermi_velocity_1e5_m_per_s": 2.37, "resistivity_times_mean_free_path_1e-16_ohm_m2": 17.7, "lowest_plasma_frequency_eV": 2.62, "highest_plasma_frequency_eV": 2.88, "resistivity_times_mean_free_path_along_best_axis_1e-16_ohm_m2": 15.5, "resistivity_times_mean_free_path_along_worst_axis_1e-16_ohm_m2": 19.1}, "structure": {"cell": {"a": 3.951, "c": 7.884}, "sites": [["Ti", "1a", 0, 0, 0], ["Ta", "1b", 0, 0, 0.5], ["Pt", "1c", 0.5, 0.5, 0], ["Pt", "1d", 0.5, 0.5, 0.5], ["Pt", "4i", 0, 0.5, 0.2507]], "relaxed_in": "r²SCAN", "starting_structure": "a calculated one from the Alexandria database"}, "ground_state": {"method": "r²SCAN", "program": "dft", "energy_above_hull_meV_per_atom": 82, "magnetic_order": "antiferromagnetic"}, "notes_on_the_results": {"notes": ["The plasma frequency is 2.62 eV in the ab plane and 2.88 along c, with a root mean square of 2.71. On their own k-mesh, these sums have 0.77 states per eV and atom at the Fermi level.", "The resistivity times λ is 19.1 × 10⁻¹⁶ Ω m² in the ab plane and 15.5 along c, with a harmonic mean of 17.7."]}, "run_times": {"this_property": ["r²SCAN single point with band energies, 5 runs (16 atoms, 392 k-points, spin-polarised): from 20 s (bands at 40 k-points) to 2.5 min (bands at 320 k-points) on 16 vCPUs, summing to 6.2 min.", "BoltzTraP2, band interpolation and Boltzmann transport, 3 runs (16 atoms, 22 bands): from 4 s (40 irreducible k-points) to 6 s (220 irreducible k-points) on 4 vCPUs (AMD EPYC), summing to 14 s.", "Together these used 1.7 vCPU-hours."]}}